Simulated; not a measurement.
{"formula": "Al2V2O7", "space_group": "C2/c", "property": "Bader charges", "method": {"name": "r²SCAN+U (U = 1 eV on V), with Bader's analysis of the density", "program": "our DFT code", "known_error": "In our tests on over 100 crystals, our DFT code's and VASP's mean charges of an element differed by 0.01 e in the median, and by about 0.3 e at most, in perchlorates, where our DFT code's match a calculation with all the electrons."}, "notes": ["Sites are numbered by element in the order of the structure's list, and are given only where an element's atoms differ by 0.05 e or more.", "A Bader charge is not an oxidation state: in a salt it's usually smaller, and in an alloy it also counts how the atoms share the space.", "Our own script averages the atoms' charges, and gives any maximum of the density on a bond between two like atoms of a non-metal or metalloid to those atoms.", "The remaining notes are on the crystal's structure and ground state.", "r²SCAN+U can choose the wrong magnetic order, or give one to a crystal that really has none.", "A U can give moments to a compound with one d electron that really has none, as it does the metal SrVO₃, and VO₂, whose ions really pair."], "caution": "The crystal's structure or ground state is in some doubt; see the notes after the results.", "structure": {"cell": {"a": 6.485, "b": 8.013, "c": 10.089, "beta": 106.77}, "sites": [["Al", "8f", 0.0521, 0.1713, 0.4861], ["V", "8f", 0.2353, 0.4753, 0.1984], ["O", "4e", 0, 0.5093, 0.25], ["O", "8f", 0.0496, 0.0282, 0.6267], ["O", "8f", 0.1686, 0.2943, 0.1059], ["O", "8f", 0.2243, 0.3368, 0.5905]], "relaxed_in": "r²SCAN+U (U = 1 eV on V)", "starting_structure": "a calculated one from the Alexandria database"}, "values": {"mean_charges_e": {"Al": 2.58, "V": 2.18, "O": -1.36}, "charges_of_unlike_sites_e": {"O1": -1.05, "O2": -1.51, "O3": -1.26, "O4": -1.48}, "mean_basin_volumes_Å3": {"Al": 3.4, "V": 7.8, "O": 14.7}}, "ground_state": {"method": "r²SCAN+U", "program": "our DFT code", "energy_above_hull_meV_per_atom": 84, "magnetic_order": "ferromagnetic", "kind_of_order_is_decided_in_this_method": false}, "notes_on_the_results": {"notes": ["The remaining notes are on the crystal's structure and ground state.", "The magnetic order is undecided, since the lowest states are too close to rank with confidence.", "The gap depends on the order: in r²SCAN+U and on the same k-points, another state, with opposed spins and no net moment, has a gap that is 0.19 eV wider."]}, "run_times": {"this_property": ["Our DFT code, r²SCAN+U single point with Bader charges (22 atoms, 180 k-points, spin-polarised): 28 s on 16 vCPUs (AMD EPYC)."]}}